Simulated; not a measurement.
{"formula": "La2FeRu2", "space_group": "Immm", "property": "relaxed structure and formation energy", "method": {"name": "r²SCAN", "program": "dft", "known_error": "On magnetic metals in our tests, it missed measured formation enthalpies by 0.08 eV per atom and volumes by 2% on average. Its competing phases and elements may have used any of our builds. Put on one zero, their energies agreed within 0.13 meV per atom in nine of ten, but about one magnetic run in fifty ended in another state."}, "notes": ["A learned potential took the relaxation's first steps, and DFT finished it. No distortion of lower symmetry was looked for, except any that an order of spins or orbitals brings, so the crystal may be unstable against one.", "The hull is built from a list of measured and predicted phases of these elements, in the same method. Most of those were relaxed by a learned potential and then loosely by DFT, which in a few left the potential's cell as it was.", "In our tests the cohesive energies of 22 transition metals missed by 0.4 eV per atom on average, and a compound carries its elements' errors in proportion.", "The states at the Fermi level are averaged over about 0.1 eV.", "Our list of phases has no other structure of this formula, so none was compared.", "r²SCAN puts the magnetic metals Cr, Fe and Co too low in energy beside many of their compounds, so one that has been made can seem unstable, most of all where that element is among its competing phases. In our tests, the formation energies of CoSb, Co₂P, Zr₂Co, HfCo₂, FeGe, FeSi and Cr₃Si lay about 0.1 to 0.2 eV per atom above measured ones, but those of Pt's alloys with Cr or Fe (CrPt₃, FePt, FePt₃ and Fe₃Pt) lay about as far below.", "r²SCAN can give a metal moments that are too large, or that the real one lacks, and can choose the wrong order."], "caution": "Some of these results are doubtful; see the notes after them.", "structure": {"cell": {"a": 4.029, "b": 6.022, "c": 8.727}, "sites": [["La", "4i", 0, 0, 0.2973], ["Fe", "2b", 0, 0.5, 0.5], ["Ru", "4g", 0, 0.2502, 0]], "relaxed_in": "r²SCAN", "before_relaxation": {"source": "a calculated one from the Alexandria database", "space_group": "Immm", "cell": {"a": 4.02, "b": 5.995, "c": 8.853}, "sites": [["La", "4i", 0, 0, 0.297], ["Fe", "2b", 0, 0.5, 0.5], ["Ru", "4g", 0, 0.2516, 0]]}}, "values": {"formation_energy_eV_per_atom": -0.134, "energy_above_hull_meV_per_atom": 61, "cohesive_energy_eV_per_atom": 5.16, "band_gap_eV": 0.0, "states_at_fermi_level_per_eV_per_atom": 0.48, "unenhanced_sommerfeld_coefficient_mJ_per_K2_per_mol_of_atoms": 1.12, "density_g_per_cm3": 8.4, "volume_Å3_per_atom": 21.18, "magnetic_order": "antiferromagnetic", "kind_of_order_is_decided_in_this_method": true, "net_moment_μB_per_formula_unit": 0.0, "dimensions_of_bonding": 3, "is_polar": false, "nearest_neighbours_Å": {"Fe–Ru": 2.52, "La–Ru": 3.0}, "neighbours": {"La": "6 Ru (2 at 3.00 and 4 at 3.07 Å), 4 Fe (2 at 3.28 and 2 at 3.49 Å) and 7 La (1 at 3.54, 4 at 3.72 and 2 at 4.03 Å)", "Fe": "4 Ru at 2.52 Å and 8 La (4 at 3.28 and 4 at 3.49 Å) [icosahedron]", "Ru": "2 Fe at 2.52 Å (106° apart), 6 La (2 at 3.00 and 4 at 3.07 Å) and 2 Ru at 3.01 Å"}, "lowest_mixture_of_other_formulas": [{"formula": "LaRu", "space_group": "P6_3/mmc", "share_of_atoms": 0.8, "formation_energy_eV_per_atom": -0.244, "structure_is_from": "OQMD"}, {"formula": "Fe", "share_of_atoms": 0.2}], "energy_above_that_mixture_meV_per_atom": 61}, "notes_on_the_results": {"notes": ["The formation energy is relative to double hcp La, ferromagnetic bcc Fe and hcp Ru.", "A non-collinear magnetic order, of which none was calculated, is likely to be lower.", "In its magnetic order, a distortion strains the crystal by up to 1.3% and shifts atoms by up to 0.04 Å, which is averaged out in the structure that is given."]}, "run_times": {"relaxation_and_ground_state": ["The learned potential PET-OMat, first guess at the structure, which DFT may not use (5 atoms): 11 s on 4 vCPUs (AMD EPYC).", "r²SCAN single point, 7 runs (5 atoms): from 8 s (96 k-points, spin-polarised) to 23 s (864 k-points, spin-polarised) on 4 vCPUs (AMD EPYC), summing to 97 s.", "r²SCAN single point, 7 runs (spin-polarised): from 8 s (10 atoms, 288 k-points, light settings) to 1.9 min (20 atoms, 160 k-points, light settings) on 16 vCPUs, summing to 3.3 min.", "r²SCAN relaxation, 2 runs (spin-polarised): 30 s (5 atoms, 360 k-points, 5 steps) and 30 s (10 atoms, 196 k-points, 7 steps) on 16 vCPUs.", "r²SCAN single point with band energies (10 atoms, 384 k-points, bands at 298 k-points, spin-polarised): 62 s on 16 vCPUs (AMD EPYC).", "Together these used 92 vCPU-minutes."]}}